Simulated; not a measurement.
{"material": "amorphous SiO₂/largely crystalline HfO₂ with an oxide layer of 50% Rb and 50% Sr, at 10.9×10¹⁴ cations/cm²", "family": "thinner and thicker dipole layers between amorphous silica and largely crystalline hafnia", "design": {"dopant": "Rb", "codopant": "Sr", "share": 50, "cations": 12}, "added_cations_1e14_per_cm2": {"Rb": 5.44, "Sr": 5.44}, "method": "Learned potentials made this structure. NEP89 quenched the two films, and PET-MAD relaxed them, and then, with every mass set to 25 u, melted the middle of the stack at 5000 K, held it at 3200 K for 4.5 ps, cooled it to 1400 K in 9 ps and then to 100 K, and relaxed it. r²SCAN at 500 eV (PAW, Γ point, dipole correction) then relaxed it for up to 12 steps, towards 0.12 eV/Å. Atoms tagged 0 stayed where the potentials put them, and those tagged 2 moved as one body. The undoped stacks' and crystalline oxides' values were calculated beforehand in the DFT code, with the same PAW files. A threshold shift is the vacuum step of a blank, which is the same stack with a layer of HfO₂, less this stack's. The blank's layer has as many cations as this one. What HSE06 adds to the blank is taken from a blank with eight. No cell was tested for whether bonds still join the silica to the hafnia.", "check_against_measurements": "At this dose the method failed its check. With La, Al and Y, mean shifts from the blank were 0.37 V off, where predicting no shift gives 0.29, though the three came out in the measured order. From the stack with no layer, which wasn't the check's zero, they were 0.20 V off. The measured values were interpolated or scaled from other doses, and the other elements and quantities are unchecked at this one. No measured shift was compared for Rb. Measured with Sr alone, in other stacks: the most negative of five caps of unknown dose (Kirsch et al., Applied Physics Letters, 2008), whose shifts were 0.25 to 0.6 V in size (Sivasubramani et al., VLSI Symposium 2007).", "limits": "There is no silicon channel, gate metal or fixed charge, and the layer was put at the interface by hand. The potentials have no explicit long-range electrostatics. PET-MAD's energies favour large dipoles more than r²SCAN's do, so it probably exaggerates differences between layers. The slab's free faces can set its gap. The melt's height is fixed by an assumed volume for each oxide, which the added thickness mostly repeats.", "note": "This is one small glass. Its step scatters from glass to glass by 0.6 to 1.2 V, depending on the layer, so only the mean of many is a prediction. A state's shares are as the DFT code divides it among the atoms, and another division would give other shares.", "zero_of_the_shifts": "The blank only adds HfO₂ to HfO₂, which should shift nothing, yet its vacuum step lies 0.41 ± 0.05 V from that of the stack with no layer, for an unknown cause. So the zero of these shifts is unsure by about that much, and those from the blank were mostly more negative than the measured ones.", "threshold_shift_of_all_cells_V": {"mean": -2.36, "standard_error": 0.113, "cells": 120, "mean_from_the_stack_with_no_layer": -1.944}, "r2SCAN": {"vacuum_step_hafnia_less_silica_eV": 1.42, "slab_gap_eV": 2.378, "highest_filled_state_shares": {"O": 0.92, "Si": 0.0, "Hf": 0.0, "Sr": 0.06, "Rb": 0.02}, "lowest_empty_state_shares": {"O": 0.65, "Si": 0.28, "Hf": 0.0, "Sr": 0.0, "Rb": 0.07}, "threshold_shift_V": -3.249, "largest_force_left_eV_per_angstrom": 0.116, "dopants": {"Rb": {"effective_coordination_number": 4.84, "oxygen_bond_angstrom": 2.893, "share_of_its_oxygens_on_Si": 0.75, "share_of_its_oxygens_on_Hf": 0.38}, "Sr": {"effective_coordination_number": 5.25, "oxygen_bond_angstrom": 2.556, "share_of_its_oxygens_on_Si": 0.83, "share_of_its_oxygens_on_Hf": 0.26}}, "Si_O_Si_bridges": 38, "oxygens_on_one_Si": 20, "O_O_bonds": 0}, "structure_from_the_learned_potentials": {"cell_angstrom": [10.5, 10.5, 31.0], "elements": "O Si O O O O Si O O O Si O O O Si O O Si O Si O Si O O O Si O Si Si O Si Si O O O O Si O O O O O Si O O O O O Si Si Si Si O O O O O O O O Si O O Si Si Si O O Si O Si O O Hf O Hf Hf Hf Hf O Hf O Hf Hf O O Hf O Hf O Hf O Hf O O Hf O O O Hf O Hf O O O O O O O O O O Hf O O O O O O O O O O O Hf Hf Hf O Hf O O Hf O O O O Hf O Hf O Hf O O O Sr O Rb Sr O O Rb O O Sr Sr O Rb Rb Sr O O O Rb Sr Rb", "tags": "010100001001101001000101011101000010001111011110110101011011111010010011112211221221121212112222111112212221122121222111122212211112121112222121111111111111111111111", "positions_angstrom": [[2.121, 7.28, 5.442], [6.098, 8.358, 10.21], [10.264, 1.556, 8.177], [9.462, 7.809, 12.65], [2.691, 8.242, 7.932], [8.355, 8.876, 6.997], [4.831, 10.38, 6.326], [0.05, 10.174, 6.216], [1.186, 0.094, 17.551], [6.27, 8.581, 8.565], [0.687, 0.964, 6.954], [2.334, 6.81, 12.555], [1.174, 2.399, 10.264], [10.127, 7.461, 5.813], [1.923, 6.233, 11.136], [0.096, 8.623, 8.229], [5.405, 4.219, 6.592], [4.753, 5.582, 10.324], [1.073, 3.748, 7.782], [0.381, 2.865, 8.936], [3.674, 9.359, 5.748], [9.725, 4.518, 10.999], [3.021, 3.514, 5.919], [7.535, 7.999, 10.862], [0.8, 4.905, 5.458], [4.336, 8.788, 17.564], [4.102, 7.497, 18.557], [6.167, 2.95, 11.647], [0.868, 6.426, 6.026], [5.362, 4.462, 11.306], [1.425, 3.586, 6.207], [3.498, 0.993, 8.548], [4.831, 1.484, 5.852], [4.603, 10.494, 7.918], [7.057, 6.91, 18.451], [6.742, 6.724, 6.835], [9.913, 8.779, 6.767], [4.023, 2.496, 8.151], [3.352, 0.591, 10.071], [1.772, 2.811, 13.002], [7.168, 2.561, 10.507], [7.053, 6.671, 13.205], [6.857, 8.356, 7.079], [3.145, 5.465, 10.359], [0.66, 5.25, 11.108], [9.673, 3.85, 9.472], [5.098, 7.152, 10.724], [1.055, 6.288, 7.645], [8.97, 3.047, 17.668], [8.188, 7.019, 12.094], [1.317, 7.613, 8.535], [2.081, 10.242, 16.193], [0.813, 2.128, 5.804], [8.558, 5.57, 11.316], [2.126, 0.716, 7.696], [4.936, 1.777, 11.692], [0.227, 0.817, 12.309], [6.137, 9.443, 6.083], [6.576, 3.014, 13.191], [1.466, 7.474, 10.121], [4.361, 0.283, 11.349], [9.857, 3.256, 12.012], [9.34, 3.277, 16.081], [5.452, 5.758, 7.205], [7.254, 8.12, 17.395], [3.242, 7.932, 6.414], [4.287, 6.706, 6.599], [5.589, 9.789, 10.793], [4.372, 2.923, 6.608], [5.309, 5.519, 8.812], [0.736, 2.292, 11.902], [5.753, 8.479, 16.731], [8.173, 7.566, 20.916], [7.629, 5.648, 19.847], [2.561, 3.407, 23.537], [4.312, 4.821, 24.023], [4.277, 5.976, 19.963], [9.597, 3.43, 21.413], [4.311, 10.068, 24.036], [6.066, 5.933, 23.742], [6.349, 8.556, 21.455], [9.56, 3.403, 23.541], [0.811, 4.818, 24.023], [2.347, 8.735, 21.433], [0.777, 6.35, 18.163], [2.561, 0.681, 23.74], [9.552, 9.004, 21.391], [4.31, 8.694, 25.508], [0.979, 1.084, 19.373], [7.808, 3.446, 25.495], [4.291, 0.487, 20.1], [6.107, 9.817, 19.996], [9.562, 2.152, 25.124], [2.561, 8.655, 23.553], [4.308, 3.449, 25.493], [0.812, 10.067, 24.036], [2.651, 1.165, 15.636], [0.787, 9.873, 22.048], [0.963, 4.618, 21.898], [0.975, 5.942, 20.027], [4.256, 1.984, 21.64], [7.813, 4.819, 24.026], [0.811, 6.253, 25.553], [5.835, 4.514, 19.725], [4.312, 1.01, 25.553], [6.059, 3.409, 23.539], [6.059, 8.656, 23.553], [9.612, 5.091, 20.232], [7.665, 4.535, 21.826], [0.812, 1.009, 25.554], [0.814, 3.447, 25.493], [7.829, 9.959, 21.956], [2.562, 7.4, 25.132], [4.299, 4.543, 21.815], [7.817, 6.253, 25.556], [9.561, 0.676, 23.745], [6.064, 0.681, 23.742], [0.488, 7.841, 20.546], [5.906, 1.772, 19.765], [0.942, 9.688, 15.137], [9.703, 10.384, 19.847], [9.563, 5.931, 23.738], [9.56, 8.652, 23.551], [4.312, 6.254, 25.552], [5.995, 3.177, 21.292], [7.81, 10.066, 24.038], [6.062, 2.157, 25.123], [2.775, 6.865, 20.96], [2.623, 3.253, 21.292], [0.734, 2.188, 21.136], [2.805, 2.01, 19.511], [2.562, 2.157, 25.122], [4.278, 9.57, 21.786], [2.56, 5.933, 23.737], [2.637, 4.642, 19.708], [2.37, 10.052, 19.98], [7.667, 0.613, 19.444], [7.812, 1.008, 25.558], [9.563, 7.399, 25.132], [0.812, 8.694, 25.508], [6.063, 7.402, 25.134], [5.753, 6.769, 20.969], [7.807, 8.693, 25.509], [7.894, 9.442, 18.115], [3.966, 2.467, 13.948], [7.983, 1.72, 17.812], [5.327, 2.829, 17.447], [1.285, 9.157, 12.725], [3.114, 8.953, 16.438], [8.139, 2.16, 20.858], [8.624, 0.22, 10.608], [10.346, 2.61, 18.516], [8.332, 7.692, 16.271], [10.262, 8.557, 17.876], [7.214, 4.607, 14.8], [3.587, 10.148, 12.562], [10.488, 6.536, 15.005], [1.937, 4.036, 17.141], [4.573, 6.471, 13.624], [8.145, 4.317, 18.264], [4.8, 4.576, 14.922], [4.388, 10.284, 18.174], [7.413, 9.399, 14.37], [0.279, 1.667, 14.803], [7.531, 2.881, 8.033]]}, "structure_after_r2SCAN": {"cell_angstrom": [10.5, 10.5, 31.0], "elements": "O Si O O O O Si O O O Si O O O Si O O Si O Si O Si O O O Si O Si Si O Si Si O O O O Si O O O O O Si O O O O O Si Si Si Si O O O O O O O O Si O O Si Si Si O O Si O Si O O Hf O Hf Hf Hf Hf O Hf O Hf Hf O O Hf O Hf O Hf O Hf O O Hf O O O Hf O Hf O O O O O O O O O O Hf O O O O O O O O O O O Hf Hf Hf O Hf O O Hf O O O O Hf O Hf O Hf O O O Sr O Rb Sr O O Rb O O Sr Sr O Rb Rb Sr O O O Rb Sr Rb", "tags": "010100001001101001000101011101000010001111011110110101011011111010010011112211221221121212112222111112212221122121222111122212211112121112222121111111111111111111111", "positions_angstrom": [[2.121, 7.28, 5.442], [6.158, 8.36, 10.188], [10.264, 1.556, 8.177], [9.636, 7.921, 12.346], [2.691, 8.242, 7.932], [8.355, 8.876, 6.997], [4.831, 10.38, 6.326], [0.05, 10.174, 6.216], [1.742, 0.251, 16.916], [6.27, 8.581, 8.565], [0.687, 0.964, 6.954], [2.378, 6.849, 12.544], [1.165, 2.408, 10.254], [10.127, 7.461, 5.813], [1.972, 6.251, 11.141], [0.096, 8.623, 8.229], [5.405, 4.219, 6.592], [4.804, 5.578, 10.351], [1.073, 3.748, 7.782], [0.381, 2.865, 8.936], [3.674, 9.359, 5.748], [9.746, 4.584, 10.926], [3.021, 3.514, 5.919], [7.665, 8.055, 10.65], [0.8, 4.905, 5.458], [4.863, 8.986, 16.902], [4.602, 7.71, 17.875], [6.242, 2.889, 11.591], [0.868, 6.426, 6.026], [5.393, 4.34, 11.178], [1.425, 3.586, 6.207], [3.498, 0.993, 8.548], [4.831, 1.484, 5.852], [4.603, 10.494, 7.918], [7.479, 7.095, 17.759], [6.742, 6.724, 6.835], [9.913, 8.779, 6.767], [4.023, 2.496, 8.151], [3.389, 0.592, 10.076], [1.713, 2.996, 12.926], [7.23, 2.451, 10.457], [7.152, 6.958, 13.028], [6.857, 8.356, 7.079], [3.194, 5.488, 10.372], [0.7, 5.274, 11.059], [9.683, 3.895, 9.407], [5.196, 7.142, 10.734], [1.055, 6.288, 7.645], [9.367, 3.267, 16.986], [8.301, 7.161, 11.925], [1.317, 7.613, 8.535], [2.613, 10.354, 15.559], [0.813, 2.128, 5.804], [8.594, 5.654, 11.217], [2.126, 0.716, 7.696], [5.009, 1.706, 11.715], [0.207, 0.901, 12.309], [6.137, 9.443, 6.083], [6.613, 3.104, 13.125], [1.502, 7.488, 10.111], [4.443, 0.222, 11.329], [9.8, 3.319, 11.92], [9.565, 3.605, 15.403], [5.452, 5.758, 7.205], [7.741, 8.286, 16.711], [3.242, 7.932, 6.414], [4.287, 6.706, 6.599], [5.707, 9.818, 10.729], [4.372, 2.923, 6.608], [5.309, 5.519, 8.812], [0.674, 2.376, 11.895], [6.239, 8.642, 16.01], [8.642, 7.786, 20.191], [8.081, 5.875, 19.193], [3.024, 3.618, 22.808], [4.775, 5.032, 23.294], [4.761, 6.157, 19.264], [10.053, 3.676, 20.711], [4.774, 10.279, 23.308], [6.529, 6.144, 23.014], [6.813, 8.757, 20.737], [10.023, 3.614, 22.812], [1.274, 5.029, 23.294], [2.81, 8.938, 20.724], [1.263, 6.523, 17.464], [3.024, 0.892, 23.012], [10.029, 9.217, 20.667], [4.773, 8.905, 24.78], [1.457, 1.275, 18.677], [8.27, 3.657, 24.767], [4.764, 0.684, 19.424], [6.563, 9.985, 19.251], [10.025, 2.363, 24.396], [3.024, 8.866, 22.824], [4.771, 3.66, 24.765], [1.275, 10.278, 23.308], [3.14, 1.278, 15.01], [1.251, 10.102, 21.312], [1.435, 4.834, 21.174], [1.456, 6.158, 19.339], [4.714, 2.188, 20.934], [8.276, 5.03, 23.298], [1.274, 6.464, 24.825], [6.278, 4.7, 19.007], [4.775, 1.221, 24.825], [6.521, 3.62, 22.81], [6.522, 8.867, 22.825], [10.083, 5.352, 19.554], [8.117, 4.736, 21.104], [1.275, 1.22, 24.826], [1.277, 3.658, 24.765], [8.292, 10.181, 21.196], [3.025, 7.611, 24.404], [4.761, 4.752, 21.089], [8.28, 6.464, 24.828], [10.024, 0.887, 23.017], [6.526, 0.892, 23.014], [0.974, 8.059, 19.83], [6.39, 1.957, 19.086], [1.355, 9.714, 14.719], [10.184, 10.59, 19.112], [10.026, 6.142, 23.01], [10.022, 8.863, 22.823], [4.774, 6.465, 24.824], [6.442, 3.393, 20.576], [8.273, 10.277, 23.31], [6.525, 2.368, 24.395], [3.262, 7.08, 20.244], [3.085, 3.464, 20.574], [1.176, 2.447, 20.358], [3.283, 2.215, 18.805], [3.025, 2.368, 24.394], [4.757, 9.776, 21.067], [3.023, 6.144, 23.009], [3.108, 4.853, 19.007], [2.861, 10.264, 19.282], [8.143, 0.792, 18.775], [8.275, 1.218, 24.83], [10.026, 7.61, 24.404], [1.275, 8.905, 24.78], [6.526, 7.613, 24.405], [6.251, 6.952, 20.26], [8.27, 8.904, 24.781], [8.366, 9.644, 17.368], [4.022, 3.117, 13.597], [8.432, 1.902, 17.127], [5.685, 2.666, 16.658], [1.328, 9.203, 12.426], [3.68, 9.068, 15.714], [8.665, 2.368, 20.112], [8.74, 0.187, 10.469], [10.853, 2.727, 17.573], [8.815, 7.814, 15.615], [10.765, 8.702, 17.098], [7.266, 4.984, 14.543], [3.709, 9.861, 12.415], [10.718, 6.153, 14.515], [2.563, 4.377, 16.463], [4.637, 7.327, 13.801], [8.6, 4.494, 17.692], [4.859, 5.122, 14.683], [4.865, 10.501, 17.447], [8.024, 9.86, 13.985], [0.562, 1.745, 14.843], [7.538, 2.899, 8.017]]}, "run_times": ["melt and quench of 2 cells with the learned potential PET-MAD, 64 runs (165 atoms): 2,137 to 5,387 s each on 4 vCPUs (AMD EPYC, Intel Xeon).", "r²SCAN relaxation, 121 runs (165 atoms): 129 to 1,321 s each on 16 vCPUs (AMD EPYC, Intel Xeon).", "HSE06 single point, 4 runs (165 atoms): 450 to 978 s each on 16 vCPUs (AMD EPYC, Intel Xeon)."]}